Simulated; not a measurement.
{"formula": "BaHf(PO4)2", "space_group": "P-3m1", "property": "point defect", "of": {"defect": "Hf on Ba's site"}, "method": {"name": "r²SCAN supercell at one k-point, searched from several starting structures in PBEsol, corrected for its size, and set against HSE06's band edges", "program": "VASP 6.6.1, with our DFT code for the band edges and the permittivity, and pydefect 0.10.1 for the correction"}, "notes": ["Charges from +2 to 0 were calculated, in a supercell of 96 atoms whose images lie 10.5 Å apart. There, at one mean-value k-point, away from Γ, VASP relaxed eleven defect structures with PBEsol, and then, with r²SCAN, the best at each charge that the defect held. A relaxation stops, often at its first step in the second functional, once it is predicted to gain under 4 meV more in the first or 8 meV in the second, and that gain is counted. One that runs out of steps may have up to 50 meV left. The size correction (after Kumagai and Oba) uses a static permittivity of 8.9 to 13.9 by axis.", "The band edges are HSE06's, by our DFT code, 6.3 eV apart. Aligned by the mean electrostatic potential, HSE06's valence-band top lies 0.80 eV below r²SCAN's, and its conduction-band bottom 0.38 eV above r²SCAN's, whose gap is 5.08 eV with the supercell's settings. These values leave out spin–orbit coupling, which narrows the ground state's gap by 0.02 eV. Unless it is said below, a deep level stays put while those edges move, so its depth changes by that edge's shift.", "Only the nearest neighbours are listed, so longer bonds may be left out.", "The remaining notes are on the crystal's structure and ground state.", "The gap in r²SCAN is typically 20 to 30% too narrow, by our tests."], "caution": "Some of these results are doubtful; see the notes after them.", "structure": {"cell": {"a": 5.263, "c": 7.517}, "sites": [["Ba", "1a", 0, 0, 0], ["Hf", "1b", 0, 0, 0.5], ["P", "2d", "1/3", "2/3", 0.256], ["O", "2d", "1/3", "2/3", 0.0559], ["O", "6i", 0.1752, 0.8248, 0.3292]], "relaxed_in": "r²SCAN", "starting_structure": "a calculated one from the Materials Cloud three-dimensional crystals database, as copied in the data set Massive Atomic Diversity"}, "values": {"stable_charges": null, "transition_levels": null, "formation_energy_with_fermi_level_at_valence_band_top_eV": null, "formation_energy_with_fermi_level_in_mid_gap_eV": null}, "ground_state": {"method": "r²SCAN", "program": "our DFT code", "energy_above_hull_meV_per_atom": 8, "magnetic_order": "none"}, "notes_on_the_results": {"notes": ["The defect's levels aren't settled, since at a charge of +2 the whole cell rearranged. Started from the same rearrangement, the perfect supercell falls by 0.10 eV in PBEsol, so at the search's rough settings the crystal itself isn't stable.", "The study goes on without counting those runs of the defect, so none of the numbers below is settled. That leaves no calculated state at a charge of +2, though one there may be stable. It may lie far lower, so any formation energy below may be far too high, and any charge beyond those that were calculated is a guess. As the Fermi level rises through the gap, the defect's charge goes from +1 to 0. (+1/0) lies 5.09 eV above the valence-band top and 1.17 eV below the conduction-band bottom.", "At a charge of +1, with one unpaired electron and 95% of the atoms' spin on one Hf, it has 5 O at 1.96 to 2.23 Å, where Ba had 12 O at 2.95 to 3.07 Å (of which 7 O are now 3.45 to 4.70 Å away), and lies 1.7 Å off the site. At a charge of 0, it has 5 O at 1.97 to 2.27 Å, where Ba had 12 O at 2.95 to 3.07 Å (of which 7 O are now 3.64 to 4.89 Å away), and lies 1.9 Å off the site.", "Formation energy, not settled: 3.41 eV with the Fermi level in mid-gap (0.28 eV at the valence-band top and 5.37 eV at the conduction-band bottom), under the conditions of growth that favour the defect most, with chemical potentials, counted from the elements at 0 K, of −4.22 eV for Hf and −4.20 eV for Ba, in equilibrium with elemental P, solid BaHf₄(PO₄)₆ (structure by analogy) and solid HfO₂ from the Materials Project. Under the conditions that favour it least, it costs 2.82 eV more.", "At a charge of 0 the defect can capture a hole from the valence-band top, which frees 5.09 eV. Its luminescence isn't settled, since its levels aren't, so these numbers are only for information. The atoms then move, by 3.2 amu^½ Å in mass-weighted distance, and give 0.81 eV to phonons, so the emission peaks at 4.29 eV. Of that relaxation, 0.41 eV is the correction for the cell's size, mostly for the ions' polarisation beyond it. The motion and its forces are only those within the cell. By the forces that set off that motion, the phonons' mean energy is 79 meV, and so the Huang–Rhys factor is 10. That makes the band 0.60 eV wide at half its height in the cold, and 0.62 eV at 300 K. The two states' parabolas cross 5.7 eV up, which is the classical barrier to capture without light. Any error in HSE06's gap passes into these energies.", "At a charge of +2 and 0 at least one starting structure didn't settle, or rearranged the whole cell, and is left out. Where Hf has a partly filled d or f shell, its levels are less sure, since r²SCAN misplaces such a shell. No run was made at a negative charge, since the search stops where PBEsol shows no level of the defect's own for more electrons, so such a state isn't ruled out.", "These further numbers aren't settled. A state at a charge of +2 isn't counted, since the whole cell rearranged. If it is counted, then by r²SCAN's own states, at +2, +1 and 0, (+2/+1) lies 2.80 eV below the conduction-band bottom. A rearranged cell's energy may include the 0.10 eV that the perfect supercell gains too. The formation energy in mid-gap is then 3.07 eV, under the conditions of growth that favour the defect most.", "The remaining notes are on the crystal's structure and ground state.", "The crystal lies 8 meV per atom above another structure of this formula, one from the Materials Project in space group C2/m."], "on_the_method": {"known_error": "This sort of defect wasn't checked systematically, but donors' levels deeper than 0.1 eV were 0.4 eV from measured ones on average, and anion vacancies' 0.6 eV; formation energies were 0.5 eV off for Schottky and Frenkel pairs, nearly all in halides, and a like calculation of neutral oxygen vacancies was 0.8 eV off."}}, "run_times": {"this_property": ["Our DFT code, r²SCAN single point (12 atoms, 75 k-points): 4 s on 4 vCPUs (AMD EPYC).", "Our DFT code, HSE06 single point with band energies (12 atoms, 36 k-points, bands at 1 k-point): 23 s on 16 vCPUs (AMD EPYC).", "Our DFT code, r²SCAN single point with band energies (12 atoms, 144 k-points, bands at 4 k-points): 5 s on 4 vCPUs (AMD EPYC).", "Our DFT code, r²SCAN DFPT Γ-point phonons, permittivity and Born charges with their ground state (12 atoms, 75 k-points, further k-points of its own for the field's response): 17 s on 16 vCPUs (AMD EPYC).", "pydefect, finite-size charge corrections, 9 runs: 2 to 3 s each on 4 vCPUs (AMD EPYC), summing to 24 s.", "Its runs, timed or not, include those on the perfect crystal, and any on an element, but not those behind its hull of competing phases."]}}